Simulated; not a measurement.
{"formula": "Al2SiO4F2", "space_group": "Pnma", "property": "Seebeck coefficient against doping and temperature", "of": {"carriers": "electrons"}, "method": {"name": "Boltzmann equation at a constant relaxation time, on r²SCAN's bands with spin–orbit coupling", "program": "The DFT code and BoltzTraP2 26.3.1", "known_error": "In our only tests with gaps over 1 eV in r²SCAN, on three oxides and TiCoSb, whose gaps reach 2.2 eV, it fell short of all 14 measured coefficients, typically by a third. Our checks add no k-points between the lines that a note describes, so a value can occasionally be off by several times what they show, above all where many bands cross near an edge, as in a supercell."}, "notes": ["Each mass is that of one parabolic band with as many electrons and the same conductivity or Seebeck coefficient.", "The values without an axis are for grains of all orientations side by side.", "While one sign of carrier conducts, the coefficient depends on how the relaxation time changes with energy, and not on its length. The second set of values has scattering in proportion to the density of states, which in doped crystals missed measurements by more, nearly always falling short, and sometimes had the wrong sign.", "The highest power factor is sought among the dopings of 10¹⁷ to 10²¹ per cm³ that give the coefficient the carriers' own sign, and leave the Fermi level within 0.5 eV of the gap.", "Doping only moves the Fermi level in the static crystal's bands, which is crude at 10²¹ per cm³. Phonon drag and polarons are left out, and whether the crystal can be so doped or so heated isn't calculated.", "The remaining notes are on the crystal's structure and ground state.", "The gap in r²SCAN is typically 20 to 30% too narrow, by our tests."], "values": {"net_doping_per_cm3": [1e+18, 1e+19, 1e+20, 1e+21], "seebeck_coefficient_microvolt_per_K": {"300 K": [-393, -203, -63, null], "600 K": [-482, -287, -116, null], "900 K": [-536, -339, -157, null]}, "seebeck_coefficient_with_scattering_by_density_of_states_microvolt_per_K": {"300 K": [-349, -163, -41, null], "600 K": [-436, -243, -82, null], "900 K": [-488, -292, -116, null]}, "seebeck_coefficient_by_axis_microvolt_per_K": {"a": {"300 K": [-393, null, -63, null], "600 K": [null, null, -116, null], "900 K": [-536, -339, -157, null]}, "b": {"300 K": [null, null, -63, null], "600 K": [-483, -287, -116, null], "900 K": [-536, -339, -156, null]}, "c": {"300 K": [-393, -203, -63, null], "600 K": [-482, -287, -116, null], "900 K": [-536, -339, -157, null]}}, "conductivity_over_relaxation_time_1e18_per_ohm_m_s": {"300 K": [0.061, 0.61, 5.9, null], "600 K": [0.06, 0.6, 5.8, null], "900 K": [0.058, 0.58, 5.7, null]}, "conductivity_over_relaxation_time_by_axis_1e18_per_ohm_m_s": {"a": {"300 K": [0.061, null, 5.8, null], "600 K": [null, null, 5.8, null], "900 K": [0.058, 0.58, 5.7, null]}, "b": {"300 K": [null, null, 5.9, null], "600 K": [0.06, 0.6, 5.9, null], "900 K": [0.059, 0.59, 5.8, null]}, "c": {"300 K": [0.061, 0.61, 5.8, null], "600 K": [0.06, 0.59, 5.8, null], "900 K": [0.058, 0.58, 5.7, null]}}, "fermi_level_above_the_conduction_band_bottom_eV": {"300 K": [-0.05, 0.02, 0.17, null], "600 K": [-0.16, -0.03, 0.15, null], "900 K": [-0.29, -0.1, 0.13, null]}, "conductivity_mass_in_electron_masses": {"300 K": [0.46, 0.46, 0.48, null], "600 K": [0.47, 0.47, 0.49, null], "900 K": [0.48, 0.48, 0.49, null]}, "seebeck_mass_in_electron_masses": {"300 K": [0.46, 0.46, 0.46, null], "600 K": [0.46, 0.46, 0.46, null], "900 K": [0.46, 0.46, 0.47, null]}, "highest_power_factor_over_relaxation_time_1e10_W_per_m_K2_s": {"300 K": 2.8, "600 K": 7.9, "900 K": 14}, "doping_at_that_power_factor_per_cm3": {"300 K": 3e+19, "600 K": 8e+19, "900 K": 1e+20}, "seebeck_coefficient_at_that_power_factor_microvolt_per_K": {"300 K": -131, "600 K": -133, "900 K": -136}, "gap_of_these_bands_eV": 6.93}, "structure": {"cell": {"a": 8.796, "b": 8.392, "c": 4.652}, "sites": [["Al", "8d", 0.1306, 0.0829, 0.0966], ["Si", "4c", 0.4402, 0.25, 0.8976], ["O", "4c", 0.0317, 0.25, 0.296], ["O", "4c", 0.2559, 0.25, 0.9578], ["O", "8d", 0.0108, 0.5922, 0.2107], ["F", "8d", 0.2476, 0.5569, 0.9023]], "relaxed_in": "r²SCAN", "starting_structure": "a measured one from the Crystallography Open Database"}, "ground_state": {"method": "r²SCAN", "program": "dft", "energy_above_hull_meV_per_atom": 0, "magnetic_order": "none"}, "notes_on_the_results": {"notes": ["The bands have a gap of 6.93 eV, against a gap of 6.93 eV without spin–orbit coupling.", "Within 0.3 eV of their bottom, the conduction bands have minima at Γ (one valley).", "The sums count the calculated bands' states within 1.2 eV of the band edges, with BoltzTraP2's limit on the Fermi function's argument (fd._FD_XMAX) set to 60. For the second set, our script finds the mean squared velocity at each energy in bins of 0.005 meV, on up to eight randomly shifted k-meshes.", "BoltzTraP2 interpolated the bands from 274 k-points that symmetry leaves distinct, and misses further points near the edges by about 1 meV. The crystal's lattice planes lie up to 8.8 Å apart, so each k-point near a band edge was put on a line of 12 across the zone, at right angles to those planes. As a check, the sums were repeated with lines of half as many, and with a Fourier series that is smoother from one line to the next, each time with other random shifts. That changes the given tables of Seebeck coefficients and conductivities by 5% or less, with a coefficient's size taken as at least 86 μV/K and at most 500. Any that it changes by over 5%, or doesn't give, is null, as is an axis's coefficient wherever its conductivity is. So is any mass or power factor that rests on one, or itself changes by over 10%, or whose best doping isn't settled.", "A Seebeck coefficient is also null where the Fermi level would lie over 0.5 eV beyond the gap, which wasn't calculated."]}, "run_times": {"this_property": ["r²SCAN+SOC single point with band energies, 4 runs (36 atoms, 45 k-points): from 32 s (bands at 28 k-points) to 5.7 min (bands at 173 k-points) on 16 vCPUs, summing to 8.2 min.", "BoltzTraP2, band interpolation and Boltzmann transport, 3 runs (36 atoms, 14 bands): from 23 s (274 irreducible k-points) to 30 s (190 irreducible k-points) on 4 vCPUs (AMD EPYC), summing to 81 s.", "BoltzTraP2, band interpolation and search for valleys (36 atoms, 14 bands, 107 irreducible k-points): 3 s on 4 vCPUs (AMD EPYC).", "Together these used 2.3 vCPU-hours."]}}